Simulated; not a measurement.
{"formula": "K2Si2O5", "space_group": "Cc", "property": "point defect", "of": {"defect": "Al on Si's site", "site": ["Si", "4a", 0.1046, 0.2713, 0.2158]}, "method": {"name": "r²SCAN supercell at one k-point, searched from several starting structures in PBEsol, relaxed in VASP, given its energies by single points in our DFT code, corrected for its size, and set against HSE06's band edges", "program": "VASP 6.6.1 for the supercells' structures, with our DFT code for their energies, our DFT code for the band edges and the permittivity, and pydefect 0.10.1 for the correction", "known_error": "Twenty-four acceptors' levels were 0.26 eV from measured ones on average, and mostly too deep; formation energies were 0.5 eV off for Schottky and Frenkel pairs, nearly all in halides, and a like calculation of neutral oxygen vacancies was 0.8 eV off. All those tests but the oxygen vacancies' had VASP's energies for the supercells, and not our DFT code's. The cells weren't relaxed again in our DFT code, which would usually change the energies only slightly. A capture's relaxation and emission peak are more sensitive to that."}, "notes": ["The remaining notes are on the crystal's structure and ground state.", "The gap in r²SCAN is typically 20 to 30% too narrow, by our tests."], "caution": "Some of these results are doubtful; see the notes after them.", "structure": {"cell": {"a": 16.445, "b": 11.258, "c": 9.958, "beta": 116.19}, "sites": [["K", "4a", 0, 0.015, 0], ["K", "4a", 0.0221, 0.2366, 0.7626], ["K", "4a", 0.0611, 0.4768, 0.9441], ["K", "4a", 0.1587, 0.2236, 0.6012], ["K", "4a", 0.3106, 0.2318, -0.0035], ["K", "4a", 0.363, 0.2413, 0.4082], ["Si", "4a", 0.1046, 0.2713, 0.2158], ["Si", "4a", 0.2007, 0.0269, 0.3541], ["Si", "4a", 0.2205, 0.4839, 0.8026], ["Si", "4a", 0.3284, 0.0175, 0.7001], ["Si", "4a", 0.3416, 0.4823, 0.6433], ["Si", "4a", 0.446, 0.2525, 0.8028], ["O", "4a", 0.0404, 0.298, 0.3023], ["O", "4a", 0.047, 0.2432, 0.0455], ["O", "4a", 0.1199, 0.058, 0.7625], ["O", "4a", 0.1614, 0.3804, 0.8191], ["O", "4a", 0.1658, 0.3915, 0.2402], ["O", "4a", 0.1791, 0.1705, 0.3202], ["O", "4a", 0.2374, 0.015, 0.5372], ["O", "4a", 0.2557, 0.4411, 0.677], ["O", "4a", 0.2907, 0.0039, 0.828], ["O", "4a", 0.3086, 0.4815, 0.4605], ["O", "4a", 0.3647, 0.1558, 0.7126], ["O", "4a", 0.3818, 0.3959, 0.22], ["O", "4a", 0.4004, 0.0818, 0.2235], ["O", "4a", 0.4155, 0.3716, 0.6954], ["O", "4a", 0.4641, 0.2762, 0.9689]], "relaxed_in": "r²SCAN", "starting_structure": "a measured one from the Crystallography Open Database"}, "values": {"host_band_gap_eV": 6.17, "stable_charges": [0, -1], "transition_levels": [{"charges": "0/-1", "above_valence_band_eV": 1.89, "below_conduction_band_eV": 4.28}], "formation_energy_with_fermi_level_at_valence_band_top_eV": {"+1": null, "0": 2.04, "-1": 3.94}, "formation_energy_with_fermi_level_in_mid_gap_eV": 0.85, "growth_for_these_energies": {"favours_the_defect": "most", "chemical_potentials_from_elements_at_0_K_eV": {"Al": -7.21, "Si": -7.19}, "in_equilibrium_with": ["O₂ gas at 1000 K and 1 bar", "solid K₂SiO₃ (structure by analogy)", "solid KAlSiO₄ from the Materials Project"]}, "unpaired_electrons": {"0": 1, "-1": 0}, "capture_of_a_carrier": {"charge_before": 0, "captures": "electron", "zero_phonon_line_eV": 4.28, "relaxation_energy_eV": 1.4, "mean_phonon_energy_meV": 65, "huang_rhys_factor": null, "classical_barrier_to_nonradiative_capture_eV": null, "emission_peak_if_radiative_eV": 2.88, "emission_width_at_300_K_eV": 0.77}}, "ground_state": {"method": "r²SCAN", "program": "our DFT code", "energy_above_hull_meV_per_atom": 0, "magnetic_order": "none"}, "notes_on_the_results": {"notes": ["Charges from +1 to −1 were calculated, in a supercell of 54 atoms whose images lie 10.0 Å apart. There, at one mean-value k-point, away from Γ, VASP relaxed 13 defect structures with PBEsol, and then, with r²SCAN, the best at each charge that the defect held. A relaxation stops, often at its first step in the second functional, once it is predicted to gain under 4 meV more in the first or 8 meV in the second, and that gain is counted. One that runs out of steps may have up to 50 meV left. The size correction (after Kumagai and Oba) uses a static permittivity of 5.5 to 7.3 by axis. Of three sites it is on the one that is lowest at a charge of −1, by 0.01 and 0.02 eV in PBEsol. Its other charges were started only there, and on another site its levels may differ. Of the six sites that Si has, only three were calculated.", "Aligned by the mean electrostatic potential, HSE06's valence-band top lies 0.81 eV below r²SCAN's, and its conduction-band bottom 0.27 eV above r²SCAN's, whose gap is 5.09 eV with the supercell's settings. Unless it is said below, a deep level stays put while those edges move, so its depth changes by that edge's shift.", "The formation energies and levels are from single points in our DFT code with r²SCAN, at the same k-point, on the structures that VASP relaxed: the perfect cell's and the defect's at charges of +1, 0 and −1. The elements' energies are our DFT code's too, as the chemical potentials are. The structures, the spins, the orbitals that decide which states count and the relaxation that follows a capture are VASP's. So are r²SCAN's own gap and band edges above.", "It isn't known whether the defect can turn positive.", "At a charge of −1, it has 4 O at 1.69 to 1.78 Å, where Si had 4 O at 1.57 to 1.66 Å, and one K atom has moved 1.4 Å towards the defect's site. At a charge of 0, with one unpaired electron and 79% of the atoms' spin on one O, it has 4 O at 1.71 to 1.76 Å, where Si had 4 O at 1.57 to 1.66 Å.", "At a charge of +1 it or the atoms near it can rearrange, but the best such structure that was found didn't come out stable: it has 4 O at 1.68 to 1.82 Å, where Si had 4 O at 1.57 to 1.66 Å, and lies 0.3 Å off the site, and one O atom has moved 2.0 Å off its site, and two O have formed a bond of 1.56 Å.", "At a charge of 0 the defect can capture an electron from the conduction-band bottom, which frees 4.28 eV. The atoms then move, by 9.0 amu^½ Å in mass-weighted distance, and give 1.40 eV to phonons, so the emission peaks at 2.88 eV. Of that relaxation, 0.60 eV is the correction for the cell's size, mostly for the ions' polarisation beyond it. The motion and its forces are only those within the cell. By the forces that set off that motion, the phonons' mean energy is 65 meV. That makes the band 0.71 eV wide at half its height in the cold, and 0.77 eV at 300 K. The classical barrier to capture and the Huang–Rhys factor are too sensitive to the small forces that were left on the initial structure to be given. Any error in HSE06's gap passes into these energies. Stiff modes rule the phonons' mean energy, and far softer ones the atoms' motion, so a Huang–Rhys factor made from that energy couldn't be trusted. In our tests in GaN, this method's emission peaks were 0.15 to 0.9 eV too low.", "O₂ is taken as no richer than at 1000 K and 1 bar, and all else is at 0 K. With the Fermi level less than 2.23 eV below the conduction-band bottom its energy is below zero, so it would form until it had pushed the Fermi level back.", "Only the nearest neighbours are listed, so longer bonds may be left out. HSE06 often makes so wide a gap too narrow, by a few tenths of an eV or, in the widest, by over 2 eV, so levels may lie further from one edge or both than is given, and one just inside the true gap may be missed. The edges' error also passes into the formation energies of charged states, and of those with a shallow or localised carrier.", "Another form of this crystal is 4 meV per atom lower, so this one may be unstable to a distortion that this supercell can't hold.", "With two or more holes, this defect may have a lower structure than the search found, since two O atoms can then bond, and not every pair was tried. So the values that this is likeliest to change aren't given, and the others are for the structures that were found."]}, "run_times": {"this_property": ["Our DFT code, r²SCAN single point (54 atoms, 12 k-points): 25 s on 16 vCPUs (Intel Xeon).", "Our DFT code, HSE06 single point (54 atoms, 9 k-points): 2.9 min on 32 vCPUs (Intel Xeon).", "Our DFT code, r²SCAN single point with band energies (54 atoms, 3×3×3 k-mesh, bands at 4 k-points): 20 s on 16 vCPUs (Intel Xeon).", "Our DFT code, r²SCAN DFPT Γ-point phonons, permittivity and Born charges with their ground state (54 atoms, 12 k-points, further k-points of its own for the field's response): 6.5 min on 16 vCPUs (Intel Xeon).", "pydefect, finite-size charge corrections, 14 runs: 2 to 3 s each on 4 vCPUs, summing to 31 s.", "Our DFT code, r²SCAN single point, 4 runs (54 atoms, 1 k-point): from 11 s (charged cell) to 2.1 min (spin-polarised) on 4 vCPUs (Intel Xeon), summing to 2.9 min.", "Its runs, timed or not, include those on the perfect crystal, and any on an element, but not those behind its hull of competing phases."]}}